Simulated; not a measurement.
{"formula": "Na4P4O12·4H2O", "space_group": "P-1", "property": "elastic stiffness", "method": {"name": "r²SCAN, from the stresses under strains of about 1% with the atoms relaxed, at 0 K", "program": "dft", "known_error": "In our tests of r²SCAN on semiconductors and insulators without moments, the bulk modulus was typically 6% from the measured one (167 crystals), and the shear modulus 4%, mostly too high (57)."}, "notes": ["The constants are the independent ones, in Voigt's notation, with x along a and y in the plane of a and b.", "The first three moduli are a polycrystal's, as Hill's means of Reuss's and Voigt's bounds, and they give the sound speeds and the Debye temperature. The hydrostatic bulk modulus is a single crystal's, in the limit of zero pressure. The minimum conductivity is Cahill's estimate of what vibrations alone would carry in the same solid fully disordered, at high temperature, and isn't the crystal's.", "An elastically stable crystal can still have unstable vibrations.", "The remaining notes are on the crystal's structure and ground state.", "A real form can lie above another if it is made at high pressure or temperature. DFT can also misrank two forms, as r²SCAN puts rutile above anatase, and hcp Co above bcc.", "The gap in r²SCAN is typically 20 to 30% too narrow, by our tests."], "values": {"bulk_modulus_GPa": 29.9, "shear_modulus_GPa": 15.1, "young_modulus_GPa": 38.7, "poisson_ratio": 0.28, "elastically_stable": true, "elastic_constants_GPa": {"C11": 43.6, "C12": 22.6, "C13": 18.8, "C22": 61.8, "C23": 20.5, "C33": 51.3, "C44": 15.7, "C55": 14.9, "C66": 15.1, "C14": 2.7, "C15": -5.2, "C16": -2.3, "C24": 2.0, "C25": -0.3, "C26": -2.2, "C34": 4.2, "C35": -5.2, "C36": -0.1, "C45": -0.2, "C46": -1.6, "C56": -0.3}, "density_g_per_cm3": 2.18, "hydrostatic_bulk_modulus_GPa": 28.5, "bulk_modulus_bounds_GPa": [28.5, 31.2], "shear_modulus_bounds_GPa": [14.7, 15.5], "universal_anisotropy_index": 0.36, "bulk_over_shear_modulus": 1.98, "young_moduli_along_x_y_z_GPa": [31.2, 46.6, 39.4], "linear_compressibilities_along_x_y_z_per_TPa": [15.8, 6.56, 12.6], "longitudinal_sound_speed_km_per_s": 4.78, "transverse_sound_speed_km_per_s": 2.63, "mean_sound_speed_km_per_s": 2.93, "debye_temperature_K": 387, "minimum_lattice_thermal_conductivity_W_per_m_K": 1.1}, "measured": ["Measured on NaH2PO4 (P21/c): density 2.36 g/cm³."], "structure": {"cell": {"a": 6.319, "b": 6.64, "c": 9.478, "alpha": 93.38, "beta": 103.51, "gamma": 107.63}, "sites": [["Na", "2i", 0.0709, 0.1696, 0.3683], ["Na", "2i", 0.2592, 0.4435, 0.0938], ["H", "2i", 0.1706, 0.8711, 0.0682], ["H", "2i", 0.2084, 0.7854, 0.926], ["H", "2i", 0.2108, 0.3402, 0.7724], ["H", "2i", 0.3295, 0.1932, 0.8469], ["P", "2i", 0.2475, 0.7266, 0.4103], ["P", "2i", 0.489, 0.9019, 0.7142], ["O", "2i", 0.0716, 0.8316, 0.4179], ["O", "2i", 0.1447, 0.7379, 0.0076], ["O", "2i", 0.1773, 0.5122, 0.3257], ["O", "2i", 0.3006, 0.9055, 0.7831], ["O", "2i", 0.2957, 0.1263, 0.1985], ["O", "2i", 0.3269, 0.3392, 0.8594], ["O", "2i", 0.3904, 0.7186, 0.5741], ["O", "2i", 0.4556, 0.8806, 0.356]], "relaxed_in": "r²SCAN", "starting_structure": "a measured one from the Crystallography Open Database"}, "ground_state": {"method": "r²SCAN", "program": "dft", "energy_above_hull_meV_per_atom": 31, "magnetic_order": "none"}, "notes_on_the_results": {"notes": ["The remaining notes are on the crystal's structure and ground state.", "The crystal lies 31 meV per atom above another structure of this formula, a measured one (COD 8000213) in space group P2_1/c."]}, "run_times": {"this_property": ["r²SCAN relaxation in a fixed cell for the elastic constants, 13 runs (32 atoms, 60 k-points): from 19 s (7 steps) to 48 s (8 steps) on 16 vCPUs, summing to 6.1 min."]}}